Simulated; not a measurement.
{"conductor": "Ru (hcp)", "boundary": "(11-22)[1-100] symmetric tilt boundary", "disorientation_deg": 65, "guest": "Mo", "series": ["The resistance that guests add to the (11-22)[1-100] symmetric tilt boundary of Ru (hcp)", "The resistance that Mo adds to conductors' grain boundaries"], "method": "Landauer transmission at zero bias between two semi-infinite perfect crystals, from plane-wave PAW DFT in our DFT code, in r²SCAN, PBEsol and LAK (the meta-GGA of Lebeda, Aschebrock and Kümmel), all on one structure. The junction's potential comes from a slab of 86 atoms, with about 15 Å or more of each crystal, k-points that span 38 Å or more, a Gaussian smearing of 0.1 eV and no search for lower electronic states. Each crystal's potential comes from a bulk run of its own. The plane waves fade out smoothly around 450 eV in r²SCAN, 360 eV in PBEsol and 570 eV in LAK. The conductance per area, G, is averaged over the electrons' energies at 300 K, with the atoms at rest, and is summed over 932 inequivalent k-points in r²SCAN, which the program refined. With G₁ and G₂ the perfect crystals' ballistic conductances, the specific resistance is 1/G − (1/G₁ + 1/G₂)/2, a formula that takes the arriving electrons' directions to be randomised. 1 fΩ m² is 10⁻¹⁵ Ω m². Those sizes and methods are of the cell with 4.23 guests per nm². The clean boundary has the same cutoffs, in its own repeat.", "structure_found_by": "The clean boundary is flat, ordered and at 0 K. 2,347 trials on interatomic potentials, ranked by the learned potential PET-MAD, proposed its forms. r²SCAN relaxed the best in a periodic bicrystal, whose boundaries are about 13 Å apart, and this is the lowest that ended soundly, or the simplest that ties with it. It was then set between two perfect crystals at r²SCAN's lattice, which were held at the offset of that bicrystal's grains, and r²SCAN relaxed the 20 Å between them again, in a slab with about 7 Å or more of each. At 1.06 guests per nm², a learned potential proposed the guest's sites, r²SCAN relaxed 4 of them, and the lowest sound one was taken. Each denser cell starts from that site in a smaller repeat, with no new search, so it needn't be the lowest form at its coverage, and whether it would form wasn't calculated. Every cell was relaxed as a bicrystal with guests at one of its two boundaries, whose grains could part and slide, and then between perfect crystals as the clean one was. The guests are an ordered array, and not a random one. The dilute guest had no moment over 0.1 μB, so no cell has spin.", "tests": "On 15 ordered grain boundaries in 11 conductors, 25 Å of each crystal in the slab changed the resistance by at most 0.5%. Relaxing a region about 10 Å thicker around each of those boundaries changed its resistance by at most 2%. As a second code, SIESTA with TBtrans repeated 200 of our smaller ordered boundaries in PBEsol, on the same structures and by the same formula. Of those, 95 had a guest, and 183 were drawn at random. It gave no result on 2 more. Our DFT code's whole resistance differed from SIESTA's by a median 1.3%, and by at most 20%. In seven null tests, in which the guest was the host's own atom in a shaken supercell, the resistance came within 1.5% of the clean boundary's, and our margin for a real change is twice that. Without the refined run, what the guests add in the main method moved by a median 0.2% of the clean boundary's resistance, and by at most 3%, in 51 cells of 19 cases. A null test at copper's coherent twin was then 3.6% off, so without that run the margin is 7% at a boundary that reflects under a tenth.", "lab_check": "We found no usable measurement of what a known amount of an impurity adds to a boundary's resistance. On elemental metals' clean boundaries this method missed its lab check, as in earlier studies, since real polycrystals resisted up to several times as much.", "the_dilute_site": {"about": "In r²SCAN, PBEsol and RPBE, on r²SCAN's structures, scaled to each method's lattice, at a fixed length and at 0 K. A negative energy favours the boundary over the guest's lowest site in the bulk. In 20 tests, twice the area moved such an energy by about 0.04 eV on average (3 to 6% of the mean size), and by 0.2 eV at most. The lab check above isn't of these energies.", "sort": "in place of Ru", "distance_from_the_boundary's_plane_A": 0.0, "segregation_energy_eV": {"r²SCAN": -0.15, "PBEsol": -0.17, "RPBE": -0.14}}, "by_coverage": [{"guests_per_nm2": 1.06, "guests'_spacing_along_their_rows_and_between_those_A": [10.1, 9.3], "doubts": ["Some of these results are doubtful; see the notes after them."], "results": {"r²SCAN": {"specific_resistance_fOhm_m2": 0.424, "conductance_per_fOhm_m2": 0.9814, "perfect_crystal's_ballistic_conductance_per_fOhm_m2": 1.68, "percent_of_channels_reflected": 41.6, "program's_estimate_of_the_k_sum's_error_in_the_conductance_percent": 0.9}, "PBEsol": {"specific_resistance_fOhm_m2": 0.425, "conductance_per_fOhm_m2": 0.9778, "perfect_crystal's_ballistic_conductance_per_fOhm_m2": 1.67, "percent_of_channels_reflected": 41.5, "program's_estimate_of_the_k_sum's_error_in_the_conductance_percent": 0.9}, "LAK": {"specific_resistance_fOhm_m2": 0.427, "conductance_per_fOhm_m2": 0.9799, "perfect_crystal's_ballistic_conductance_per_fOhm_m2": 1.69, "percent_of_channels_reflected": 41.9, "program's_estimate_of_the_k_sum's_error_in_the_conductance_percent": 0.9}}, "clean_boundary's_specific_resistance_fOhm_m2": {"r²SCAN": 0.392, "PBEsol": 0.393, "LAK": 0.394}, "added_resistance_fOhm_m2": {"r²SCAN": 0.032, "PBEsol": 0.031, "LAK": 0.034}, "added_as_percent_of_the_clean": {"r²SCAN": 8, "PBEsol": 8, "LAK": 9}, "agreement": "All 3 methods with a value have it raise the resistance, by 8% to 9%.", "in_r²SCAN": {"guest's_neighbours_within_1.25_times_its_shortest_bonds_A": {"Ru": [2.66, 2.68, 2.68, 2.68, 2.69, 2.69, 2.74, 2.74, 2.75, 2.75, 2.78, 2.78]}, "widening_over_the_clean_boundary_A": 0.01, "grains'_slide_from_the_start_A": 0.0, "largest_change_in_a_distance_under_3.5_A_from_the_start_A": 0.0, "guest's_Bader_charge_e": 0.84}, "notes_on_the_results": {"doubts": ["In r²SCAN and PBEsol and LAK this cell or the clean one lacks the second, refined self-consistent run, so their difference is less sure."]}}, {"guests_per_nm2": 4.23, "guests'_spacing_along_their_rows_and_between_those_A": [4.7, 5.0], "doubts": ["Some of these results are doubtful; see the notes after them."], "results": {"r²SCAN": {"specific_resistance_fOhm_m2": 0.508, "conductance_per_fOhm_m2": 0.9064, "perfect_crystal's_ballistic_conductance_per_fOhm_m2": 1.68, "percent_of_channels_reflected": 46.1, "program's_estimate_of_the_k_sum's_error_in_the_conductance_percent": 0.8}, "PBEsol": {"specific_resistance_fOhm_m2": 0.505, "conductance_per_fOhm_m2": 0.9064, "perfect_crystal's_ballistic_conductance_per_fOhm_m2": 1.67, "percent_of_channels_reflected": 45.8, "program's_estimate_of_the_k_sum's_error_in_the_conductance_percent": 0.8}, "LAK": {"specific_resistance_fOhm_m2": 0.517, "conductance_per_fOhm_m2": 0.9007, "perfect_crystal's_ballistic_conductance_per_fOhm_m2": 1.69, "percent_of_channels_reflected": 46.6, "program's_estimate_of_the_k_sum's_error_in_the_conductance_percent": 0.8}}, "clean_boundary's_specific_resistance_fOhm_m2": {"r²SCAN": 0.392, "PBEsol": 0.393, "LAK": 0.394}, "added_resistance_fOhm_m2": {"r²SCAN": 0.116, "PBEsol": 0.111, "LAK": 0.123}, "added_as_percent_of_the_clean": {"r²SCAN": 30, "PBEsol": 28, "LAK": 31}, "agreement": "All 3 methods with a value have it raise the resistance, by 28% to 31%.", "in_r²SCAN": {"guest's_neighbours_within_1.25_times_its_shortest_bonds_A": {"Ru": [2.64, 2.66, 2.68, 2.68, 2.7, 2.7, 2.73, 2.73, 2.77, 2.77, 2.78, 2.78]}, "widening_over_the_clean_boundary_A": 0.03, "grains'_slide_from_the_start_A": 0.01, "largest_change_in_a_distance_under_3.5_A_from_the_start_A": 0.04, "guest's_Bader_charge_e": 0.83}, "notes_on_the_results": {"doubts": ["In r²SCAN and PBEsol and LAK this cell or the clean one lacks the second, refined self-consistent run, so their difference is less sure."]}}], "the_boundary": {"about": "In r²SCAN, for the clean boundary in the periodic bicrystal. A bond joins atoms within 3.24 Å. An atom is disturbed if its neighbours lie, as a root mean square, over a tenth of the shortest bond from their places in either grain.", "lattice_constants_A": [2.704, 2.704, 4.262], "energy_J_m2": 0.768, "excess_volume_A3_per_A2": 0.13, "repeat's_area_A2": 23.6, "the_boundary's_plane_is": "a mirror", "disturbed_atoms_per_nm2": 25.4, "net_bonds_missing_per_nm2": 8.5, "shortest_distances_A": {"bicrystal": {"Ru–Ru": 2.5}, "bulk": {"Ru–Ru": 2.64}}}, "structure_at_4.23_guests_per_nm2": {"guest's_place_among_the_atoms_between_counted_from_0": 17, "repeat_in_the_plane_A": [[4.6836, 0.0, 0.0], [0.0, 5.0477, 0.0]], "lower_crystal": {"fills_the_heights_below_A": 2.92, "vectors_A": [[4.6836, 0.0, 0.0], [0.0, 5.0477, 0.0], [-2.3418, 0.7243, 1.1417]], "atoms_A": [["Ru", 3.904, 3.424, 5.774], ["Ru", 5.465, 1.625, 6.916]]}, "atoms_between_A": [["Ru", 3.125, 4.502, 3.489], ["Ru", 3.903, 1.977, 3.488], ["Ru", 0.78, 0.182, 4.634], ["Ru", 1.563, 2.707, 4.634], ["Ru", 3.125, 0.904, 5.773], ["Ru", 3.903, 3.428, 5.777], ["Ru", 1.563, 4.145, 6.91], ["Ru", 0.78, 1.623, 6.911], ["Ru", 3.904, 4.872, 8.057], ["Ru", 3.123, 2.351, 8.06], ["Ru", 1.558, 0.562, 9.186], ["Ru", 0.781, 3.079, 9.194], ["Ru", 3.928, 1.256, 10.359], ["Ru", 3.107, 3.791, 10.369], ["Ru", 1.556, 1.993, 11.442], ["Ru", 0.783, 4.516, 11.448], ["Ru", 3.104, 0.208, 12.706], ["Mo", 3.927, 2.722, 12.706], ["Ru", 0.783, 4.515, 13.964], ["Ru", 1.556, 1.992, 13.97], ["Ru", 3.107, 3.79, 15.043], ["Ru", 3.928, 1.254, 15.053], ["Ru", 0.781, 3.078, 16.218], ["Ru", 1.558, 0.561, 16.226], ["Ru", 3.123, 2.349, 17.352], ["Ru", 3.904, 4.87, 17.355], ["Ru", 0.78, 1.621, 18.501], ["Ru", 1.563, 4.143, 18.503], ["Ru", 3.903, 3.426, 19.635], ["Ru", 3.125, 0.902, 19.639], ["Ru", 1.562, 2.705, 20.778], ["Ru", 0.78, 0.18, 20.778], ["Ru", 3.902, 1.975, 21.924], ["Ru", 3.124, 4.5, 21.923]], "upper_crystal": {"fills_the_heights_above_A": 22.492, "vectors_A": [[-4.6836, 0.0, 0.0], [0.0, -5.0477, 0.0], [2.3418, -0.7243, 1.1417]], "atoms_A": [["Ru", 5.465, 1.622, 18.496], ["Ru", 3.904, 3.422, 19.638]]}}, "run_times": ["r²SCAN relaxation between two leads, in our DFT code (58 atoms): 11 s on one H200.", "r²SCAN relaxation of a bicrystal and its third vector, in our DFT code, 2 runs (176 atoms): 48 to 185 s each on 32 vCPUs (AMD EPYC).", "r²SCAN relaxation between two leads, in our DFT code, 2 runs (58 to 232 atoms): 71 to 965 s each on 32 vCPUs (Intel Xeon).", "r²SCAN transmission in our DFT code (344 atoms): 721 s on one H100.", "PBEsol transmission in our DFT code, 2 runs (86 to 344 atoms): 49 to 629 s each on one H100.", "LAK transmission in our DFT code (344 atoms): 853 s on one H100.", "r²SCAN transmission in our DFT code, 2 runs (86 atoms): 382 to 1,234 s each on 32 vCPUs (AMD EPYC 9755, Intel Xeon).", "LAK transmission in our DFT code, 2 runs (86 atoms): 782 to 1,495 s each on 32 vCPUs (AMD EPYC 9755).", "r²SCAN relaxation of a bicrystal and its third vector, in our DFT code, 2 runs (44 atoms): 20 to 46 s each on 16 vCPUs (AMD EPYC, AMD EPYC 9R45).", "PBEsol transmission in our DFT code (86 atoms): 1,235 s on 32 vCPUs (AMD EPYC 9755)."]}